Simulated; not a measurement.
{"material": "amorphous Ge₄₄Te₃₂Se₂₄", "family": "selector and phase-change alloys", "design": {"base": "Ge", "second": "Se", "second_percent": 24, "third": "Te", "third_percent": 32, "fourth": null, "fourth_percent": 0}, "nominal_atomic_percent": {"Ge": 44.0, "Se": 24.0, "Te": 32.0}, "method": "One cell of this glass, which learned potentials quenched from the melt and DFT then relaxed. One cell's values scatter about the glass's. The melts were cooled under a load, which was chosen to bring six trial glasses near their measured densities. So fast a quench leaves more disorder than a real glass has, and the composition may really crystallise or unmix. VASP then calculated the cells in r²SCAN+rVV10 at one k-point, without spin. A cell counts as relaxed if no force is over 0.15 eV/Å. A learned potential proposes how the ions follow a strain or a field, and directions in which it slides are pinned. That can leave one cell's modulus a fifth too high. The moduli are Voigt's averages, an upper bound. Neighbours are counted within 0.4 Å of the sum of their covalent radii but not across four-membered rings, and their means are over the atoms. The mean bond length averages each kind of bond's median. The formation energy is from the elements' crystals and molecules, whose runs had their own cutoff and k-meshes, with no correction. The electrons' responses are plain r²SCAN's. The spectrum is of independent electrons on a finer mesh, with the empty bands raised by HSE06's shift. Tauc's line is fitted where α is 100,000 to 400,000 per cm. The index is at 1550 nm, from that spectrum alone. The index leaves out the defects' absorption, below the Tauc gap or under 0.25 eV in r²SCAN. A nearly gapless cell's index can be a fifth from the others'.", "check_against_measurements": {"summary": "Against measurements on chalcogenide films and glasses, this method's mean error, and its root-mean-square error in a change, were: density 3% low and 4% (32 cases, and 1 with no value); Young's modulus 14% low and 20% (32 cases); index 7% high and 11% (18 cases); dielectric constant κ 4% high and 24% (8 cases, and 2 with no value); Tauc gap 22% low and 29% (27 cases). Over amorphous materials of all sorts, they were 1% high and 2% for 50 bond lengths, and 1% high and 13% for 53 coordination numbers. Between like materials the Tauc gap did no better than predicting no change. There were too few cases to judge dielectric constant κ. No formation energy or thermal conductivity was compared.", "properties": {"density": {"bar": "met", "least_change_taken_as_resolved": "10%"}, "Young's modulus": {"bar": "missed, with an error in a change of 20%, against a bar of 13% and 44% for predicting no change", "least_change_taken_as_resolved": "22%"}, "refractive index": {"bar": "missed, with an error in a change of 11%, against a bar of 3.5% and 22% for predicting no change", "least_change_taken_as_resolved": "13%"}, "mean bond length": {"bar": "missed, with an error in a change of 2.7% among films, against a bar of 2% and 22% for predicting no change", "least_change_taken_as_resolved": "4%"}, "mean coordination number": {"bar": "missed, with an error in a change of 13% (15% among films), against a bar of 10% and 69% for predicting no change", "least_change_taken_as_resolved": "17%"}}, "failed": {"Tauc gap, between like materials": "an error in a change of 29%, against a bar of 9% and 24% for predicting no change"}}, "atoms_in_the_cell": {"Ge": 44, "Se": 24, "Te": 32}, "density_g_per_cm3": 5.248, "youngs_modulus_gpa": 28.652, "mean_coordination": 2.84, "mean_bond_length_angstrom": 2.63, "formation_energy_ev_per_atom": -0.021, "bulk_modulus_gpa": 22.746, "shear_modulus_gpa": 11.105, "failures": [], "structure_from_the_learned_potential": {"cubic_cell_side_angstrom": 14.144, "positions_angstrom": {"Ge": [[13.88, 7.613, 2.044], [3.458, 11.388, 7.972], [2.245, 9.748, 13.78], [8.646, 4.069, 3.438], [4.4, 6.732, 10.575], [8.996, 12.533, 1.398], [11.662, 5.117, 14.01], [2.917, 8.101, 4.933], [0.88, 12.223, 2.261], [11.208, 13.845, 12.117], [1.488, 3.69, 11.791], [2.016, 0.712, 4.571], [11.435, 8.936, 11.804], [12.173, 1.025, 1.808], [12.579, 2.324, 9.564], [6.55, 9.99, 4.799], [8.344, 1.76, 2.372], [5.321, 3.451, 2.411], [5.908, 1.179, 5.704], [5.006, 3.397, 8.893], [5.621, 13.658, 2.12], [2.341, 4.468, 6.206], [6.368, 8.34, 7.933], [2.255, 11.604, 11.354], [0.11, 6.573, 9.662], [9.758, 8.685, 3.154], [12.372, 3.687, 6.525], [11.297, 11.869, 2.419], [3.1, 10.555, 5.6], [9.621, 7.912, 6.79], [8.841, 2.582, 7.239], [11.586, 13.495, 8.198], [5.4, 9.088, 10.454], [1.78, 4.374, 2.67], [6.024, 11.809, 13.553], [7.619, 0.148, 10.142], [12.982, 0.708, 13.59], [8.347, 6.614, 0.194], [4.848, 14.01, 9.696], [13.764, 8.521, 5.64], [9.073, 5.466, 11.083], [12.046, 9.809, 8.702], [3.021, 0.141, 0.417], [4.132, 6.417, 0.184]], "Se": [[4.936, 11.727, 4.583], [4.45, 5.67, 8.386], [12.179, 13.68, 3.707], [13.59, 6.561, 4.213], [4.39, 1.215, 3.682], [2.914, 11.726, 1.12], [12.215, 11.506, 7.039], [1.133, 0.501, 2.183], [11.329, 10.148, 4.11], [10.815, 3.849, 8.457], [3.523, 5.271, 4.018], [12.588, 13.106, 10.328], [12.013, 7.725, 7.414], [7.339, 2.879, 9.248], [0.199, 5.355, 1.11], [13.196, 11.402, 0.929], [4.396, 12.946, 12.013], [9.421, 6.881, 4.642], [10.015, 9.664, 9.806], [5.678, 12.179, 8.268], [9.972, 0.787, 0.838], [0.906, 3.025, 4.525], [7.936, 7.497, 12.155], [3.126, 9.698, 9.682]], "Te": [[5.569, 7.633, 5.344], [1.99, 6.521, 11.749], [2.511, 8.169, 1.912], [3.668, 1.976, 7.201], [4.878, 9.235, 13.261], [8.261, 10.21, 6.874], [5.858, 5.099, 12.043], [10.52, 2.624, 4.754], [11.753, 6.253, 11.315], [12.159, 3.535, 2.565], [9.11, 4.218, 13.766], [9.493, 1.494, 11.42], [7.6, 9.953, 2.423], [3.209, 3.477, 0.667], [4.253, 2.848, 11.347], [13.214, 1.065, 7.027], [6.314, 6.336, 1.851], [10.584, 7.927, 0.842], [0.884, 11.763, 4.845], [13.827, 9.547, 10.529], [6.765, 3.766, 5.362], [0.717, 3.807, 9.156], [9.008, 13.863, 7.796], [7.916, 13.733, 3.826], [7.825, 11.647, 11.512], [1.194, 0.2, 12.567], [12.683, 3.073, 12.545], [10.169, 11.59, 13.015], [6.495, 1.597, 0.5], [8.172, 6.372, 8.266], [1.954, 13.186, 9.115], [1.557, 7.333, 7.217]]}}, "structure_relaxed_by_dft": {"cubic_cell_side_angstrom": 14.266, "positions_angstrom": {"Ge": [[13.959, 7.633, 2.177], [3.538, 11.455, 7.997], [2.271, 9.709, 13.783], [8.849, 4.223, 3.489], [4.478, 6.628, 10.721], [9.115, 12.707, 1.391], [11.824, 5.246, 13.811], [2.953, 8.067, 4.849], [0.918, 12.391, 2.245], [11.292, 13.984, 12.238], [1.528, 3.598, 11.834], [2.004, 0.679, 4.549], [11.346, 8.839, 11.995], [12.376, 1.044, 1.88], [12.691, 2.241, 9.581], [6.476, 10.195, 4.856], [8.484, 1.906, 2.375], [5.402, 3.651, 2.484], [5.997, 1.138, 5.689], [5.148, 3.344, 8.918], [5.582, 13.989, 2.137], [2.323, 4.621, 6.312], [6.338, 8.366, 7.978], [2.353, 11.645, 11.52], [0.013, 6.762, 9.811], [9.77, 8.808, 3.331], [12.509, 3.622, 6.552], [11.418, 11.98, 2.399], [3.116, 10.543, 5.587], [9.834, 8.481, 7.02], [8.995, 2.641, 7.223], [11.801, 13.464, 8.216], [5.545, 8.99, 10.558], [1.807, 4.42, 2.732], [6.033, 11.919, 13.684], [7.715, 0.209, 10.046], [13.122, 0.698, 13.731], [8.527, 6.644, 0.211], [3.933, 0.202, 9.466], [13.961, 8.514, 5.992], [8.852, 5.708, 11.07], [12.271, 9.729, 8.928], [3.244, 14.103, 0.062], [4.141, 6.33, 0.055]], "Se": [[4.824, 11.858, 4.491], [4.505, 5.594, 8.489], [12.288, 13.757, 3.738], [13.803, 6.636, 4.404], [4.376, 1.344, 3.738], [2.888, 11.725, 1.047], [12.488, 11.384, 7.198], [1.21, 0.522, 2.179], [11.408, 10.313, 4.146], [10.923, 3.784, 8.465], [3.498, 5.397, 4.125], [12.618, 13.126, 10.446], [12.389, 7.568, 7.79], [7.483, 2.876, 9.243], [0.117, 5.346, 1.239], [13.358, 11.584, 0.904], [4.413, 13.109, 12.172], [9.289, 7.178, 4.935], [10.179, 9.814, 9.941], [5.484, 12.807, 8.506], [10.129, 0.827, 0.888], [0.952, 3.013, 4.561], [8.281, 7.79, 12.373], [3.302, 9.809, 9.808]], "Te": [[5.625, 7.763, 5.296], [2.066, 6.455, 11.912], [2.514, 8.143, 1.775], [3.664, 1.936, 7.299], [4.99, 9.368, 13.333], [7.747, 10.612, 7.07], [5.821, 4.91, 12.179], [10.642, 2.596, 4.782], [11.711, 6.211, 11.152], [12.304, 3.582, 2.64], [9.291, 4.257, 13.829], [9.543, 1.471, 11.535], [7.658, 10.124, 2.517], [3.249, 3.634, 0.673], [4.461, 2.435, 11.276], [13.444, 0.974, 7.131], [6.425, 6.381, 1.818], [10.756, 7.805, 1.164], [0.807, 11.622, 4.733], [13.938, 9.562, 10.891], [6.829, 3.774, 5.287], [0.596, 3.88, 9.234], [9.276, 14.069, 7.717], [7.863, 14.03, 3.82], [7.862, 11.77, 11.641], [1.167, 0.163, 12.581], [12.945, 3.084, 12.598], [10.183, 11.737, 13.16], [6.534, 1.842, 0.582], [8.35, 6.584, 8.299], [1.679, 13.009, 9.123], [1.844, 7.42, 7.331]]}}, "run_times": ["melt and quench on a learned NEP in LAMMPS, and an anneal on PET-MAD-S 1.6, 6 runs (100 atoms): 733 to 1,228 s each on 4 vCPUs (AMD EPYC, Intel Xeon).", "r²SCAN+rVV10 relaxation in VASP, 6 runs (100 atoms): 420 to 1,718 s each on 16 vCPUs (AMD EPYC, Intel Xeon).", "r²SCAN response to a field in VASP, 3 runs (100 atoms): 1,274 to 1,942 s each on 16 vCPUs (AMD EPYC, Intel Xeon).", "r²SCAN+rVV10 force constants in VASP, 3 runs (100 atoms): 475 to 529 s each on 16 vCPUs (AMD EPYC, Intel Xeon).", "r²SCAN+rVV10 elastic constants in VASP, 6 runs (100 atoms): 936 to 1,248 s each on 16 vCPUs (AMD EPYC).", "HSE06 levels in VASP, 4 runs (100 atoms): 232 to 259 s each on 16 vCPUs (AMD EPYC).", "r²SCAN optical spectrum in VASP, 4 runs (100 atoms): 631 to 716 s each on 16 vCPUs (AMD EPYC).", "r²SCAN response to a field in VASP, with no result: 95 s on 16 vCPUs (AMD EPYC)."]}